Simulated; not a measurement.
{"material": "amorphous La₀.₉Zr₀.₁O₀.₉₄N₀.₄ on GaN", "family": "amorphous insulators on GaN and silicon carbide", "design": {"channel": "GaN", "host": "La", "guest": "Zr", "share": 0.1, "nitrogen": 0.3}, "what": "one periodic stack of amorphous La₀.₉Zr₀.₁O₀.₉₄N₀.₄ and GaN(0001), with two interfaces", "formula": "Ga120La37Zr4H18N139O44", "method": "Quenched from the melt with the learned potential PET-MAD, and partly relaxed in r²SCAN with the channel's inner planes held. The barriers use this stack's line-up, HSE06 edges for the channel, and dielectric-dependent PBE0 edges for the vibrating glass. The channel is two mirrored halves, whose backs are capped with hydrogen and face each other across a gap.", "check_against_measurements": {"summary": "Barriers for holes were compared with 18 photoemission values from three groups, mostly of simple oxides on GaN. A change of insulator within one group's values was 0.63 eV off, against 1.03 eV for predicting no change, but among the metal oxides alone it was hardly better than predicting no change. Barriers for electrons failed the same check (1.6 eV off, no better than no change), and oxynitrides, the interface's own dipole and the other properties are unchecked.", "properties": {"barrier for holes": {"bar": "missed, with an error in a change of 0.63 eV, where 0.5 was allowed and predicting no change gives 1.03", "least_change_taken_as_resolved": "0.65 eV"}}, "failed": {"barrier for electrons": "an error in a change of 1.63 eV, against a bar of 0.50 and 1.60 for predicting no change"}}, "known_limit": "Against 12 measured cases on GaN and SiC, ten of this method's conduction edges were within about 0.8 eV, as often high as low. MgO's was about 3 eV too low, and that of an oxide of Al and Ti 1.5 eV too high. So a change in the barrier for electrons between insulators was no better than predicting none.", "caveats": ["By our own rule, a cell is partly crystallised if its cations' strongest Bragg peak is over half a perfect crystal's. Glassy ones have 0.15 to 0.4 of it, and some lie between.", "The hybrid's gaps of these glasses can miss those of real films by about 2 eV either way. Silica's is 9.9 eV against a measured 8.9 (Afanas'ev and Stesmans, 2000), and MgO's barriers on GaN are 2.3 eV for holes and 0.1 for electrons, against a measured 1.2 and 2.8 (Supardan and colleagues, 2019)."], "against_photoemission": "This very pair wasn't compared. In the check's La₂O₃ on GaN, the barrier for holes is 0.97 eV below one group's measured value. Nitrogen moves the valence edge, and this design may miss by another amount.", "quench_ps": 13.8, "partly_crystallised": false, "strongest_bragg_peak_of_the_cations": 0.311, "barriers_ev": {"electrons": 0.047, "holes": -0.057}, "r2scan_gap_at_one_k_point_ev": 1.598, "largest_force_left_ev_angstrom": 0.101, "structure_from_learned_potential": {"lattice_angstrom": [[9.567, 5.524, 0.0], [-9.567, 5.524, 0.0], [0.0, 0.0, 49.442]], "sites_fractional": [["Ga", 0.0078, 0.5145, 0.5689], ["Ga", 0.1434, 0.8011, 0.5679], ["Ga", 0.0036, 0.9932, 0.5694], ["Ga", 0.1854, 0.3424, 0.569], ["Ga", 0.3318, 0.6689, 0.5573], ["Ga", 0.3453, 0.1688, 0.5688], ["Ga", 0.4861, 0.4965, 0.565], ["Ga", 0.6622, 0.8322, 0.5702], ["Ga", 0.4742, 0.9827, 0.5717], ["Ga", 0.6397, 0.315, 0.5689], ["Ga", 0.8126, 0.642, 0.5711], ["Ga", 0.8407, 0.1711, 0.5695], ["N", 0.1651, 0.6607, 0.5495], ["N", 0.3134, 0.9842, 0.556], ["N", 0.1706, 0.1652, 0.556], ["N", 0.3316, 0.5035, 0.5509], ["N", 0.5002, 0.8358, 0.5541], ["N", 0.4945, 0.3378, 0.5518], ["N", 0.6584, 0.6631, 0.5555], ["N", 0.8351, 0.9994, 0.5566], ["N", 0.6589, 0.1542, 0.5577], ["N", 0.8221, 0.4823, 0.5563], ["N", 0.9828, 0.8159, 0.5558], ["N", 0.0093, 0.3409, 0.5573], ["Ga", 0.1645, 0.6664, 0.5117], ["Ga", 0.3305, 0.9976, 0.516], ["Ga", 0.1673, 0.166, 0.516], ["Ga", 0.333, 0.4982, 0.5123], ["Ga", 0.5035, 0.8371, 0.5143], ["Ga", 0.4997, 0.3337, 0.5135], ["Ga", 0.6669, 0.6669, 0.5157], ["Ga", 0.8343, 0.0002, 0.5163], ["Ga", 0.666, 0.1648, 0.5166], ["Ga", 0.8316, 0.4979, 0.5162], ["Ga", 0.9972, 0.8311, 0.5161], ["Ga", 0.002, 0.3352, 0.5164], ["N", 0.0, 0.5, 0.502], ["N", 0.1667, 0.8333, 0.502], ["N", 0.0, 0.0, 0.502], ["N", 0.1667, 0.3333, 0.502], ["N", 0.3333, 0.6667, 0.502], ["N", 0.3333, 0.1667, 0.502], ["N", 0.5, 0.5, 0.502], ["N", 0.6667, 0.8333, 0.502], ["N", 0.5, 0.0, 0.502], ["N", 0.6667, 0.3333, 0.502], ["N", 0.8333, 0.6667, 0.502], ["N", 0.8333, 0.1667, 0.502], ["Ga", 0.0, 0.5, 0.4624], ["Ga", 0.1667, 0.8333, 0.4624], ["Ga", 0.0, 0.0, 0.4624], ["Ga", 0.1667, 0.3333, 0.4624], ["Ga", 0.3333, 0.6667, 0.4624], ["Ga", 0.3333, 0.1667, 0.4624], ["Ga", 0.5, 0.5, 0.4624], ["Ga", 0.6667, 0.8333, 0.4624], ["Ga", 0.5, 0.0, 0.4624], ["Ga", 0.6667, 0.3333, 0.4624], ["Ga", 0.8333, 0.6667, 0.4624], ["Ga", 0.8333, 0.1667, 0.4624], ["N", 0.1667, 0.6667, 0.4495], ["N", 0.3333, 1.0, 0.4495], ["N", 0.1667, 0.1667, 0.4495], ["N", 0.3333, 0.5, 0.4495], ["N", 0.5, 0.8333, 0.4495], ["N", 0.5, 0.3333, 0.4495], ["N", 0.6667, 0.6667, 0.4495], ["N", 0.8333, 1.0, 0.4495], ["N", 0.6667, 0.1667, 0.4495], ["N", 0.8333, 0.5, 0.4495], ["N", 0.0, 0.8333, 0.4495], ["N", 1.0, 0.3333, 0.4495], ["Ga", 0.1667, 0.6667, 0.4099], ["Ga", 0.3333, 1.0, 0.4099], ["Ga", 0.1667, 0.1667, 0.4099], ["Ga", 0.3333, 0.5, 0.4099], ["Ga", 0.5, 0.8333, 0.4099], ["Ga", 0.5, 0.3333, 0.4099], ["Ga", 0.6667, 0.6667, 0.4099], ["Ga", 0.8333, 1.0, 0.4099], ["Ga", 0.6667, 0.1667, 0.4099], ["Ga", 0.8333, 0.5, 0.4099], ["Ga", 0.0, 0.8333, 0.4099], ["Ga", 1.0, 0.3333, 0.4099], ["N", 0.0, 0.5, 0.3969], ["N", 0.1667, 0.8333, 0.3969], ["N", 0.0, 0.0, 0.3969], ["N", 0.1667, 0.3333, 0.3969], ["N", 0.3333, 0.6667, 0.3969], ["N", 0.3333, 0.1667, 0.3969], ["N", 0.5, 0.5, 0.3969], ["N", 0.6667, 0.8333, 0.3969], ["N", 0.5, 0.0, 0.3969], ["N", 0.6667, 0.3333, 0.3969], ["N", 0.8333, 0.6667, 0.3969], ["N", 0.8333, 0.1667, 0.3969], ["Ga", 0.0, 0.5, 0.3574], ["Ga", 0.1667, 0.8333, 0.3574], ["Ga", 0.0, 0.0, 0.3574], ["Ga", 0.1667, 0.3333, 0.3574], ["Ga", 0.3333, 0.6667, 0.3574], ["Ga", 0.3333, 0.1667, 0.3574], ["Ga", 0.5, 0.5, 0.3574], ["Ga", 0.6667, 0.8333, 0.3574], ["Ga", 0.5, 0.0, 0.3574], ["Ga", 0.6667, 0.3333, 0.3574], ["Ga", 0.8333, 0.6667, 0.3574], ["Ga", 0.8333, 0.1667, 0.3574], ["N", 0.1667, 0.6667, 0.3444], ["N", 0.3333, 1.0, 0.3444], ["N", 0.1667, 0.1667, 0.3444], ["N", 0.3333, 0.5, 0.3444], ["N", 0.5, 0.8333, 0.3444], ["N", 0.5, 0.3333, 0.3444], ["N", 0.6667, 0.6667, 0.3444], ["N", 0.8333, 1.0, 0.3444], ["N", 0.6667, 0.1667, 0.3444], ["N", 0.8333, 0.5, 0.3444], ["N", 0.0, 0.8333, 0.3444], ["N", 1.0, 0.3333, 0.3444], ["H", 0.3333, 1.0, 0.3238], ["H", 0.1667, 0.1667, 0.3238], ["H", 0.3333, 0.5, 0.3238], ["H", 0.5, 0.8333, 0.3238], ["H", 0.6667, 0.6667, 0.3238], ["H", 0.6667, 0.1667, 0.3238], ["H", 0.8333, 0.5, 0.3238], ["H", 0.0, 0.8333, 0.3238], ["H", 1.0, 0.3333, 0.3238], ["Ga", 0.011, 0.4986, 0.0007], ["Ga", 0.1712, 0.8313, 0.9994], ["Ga", 0.004, 0.0208, 0.9997], ["Ga", 0.1545, 0.3144, 0.0004], ["Ga", 0.3347, 0.6599, 0.9977], ["Ga", 0.3353, 0.16, 0.0001], ["Ga", 0.4923, 0.485, 0.9988], ["Ga", 0.6737, 0.8341, 0.9987], ["Ga", 0.5154, 0.0079, 0.9988], ["Ga", 0.6857, 0.3482, 0.0003], ["Ga", 0.8341, 0.6701, 0.009], ["Ga", 0.8608, 0.1719, 0.9998], ["N", 0.175, 0.6682, 0.0131], ["N", 0.3414, 0.9964, 0.0122], ["N", 0.1774, 0.1649, 0.0153], ["N", 0.3279, 0.4905, 0.0114], ["N", 0.5035, 0.8316, 0.0107], ["N", 0.5063, 0.3275, 0.0126], ["N", 0.6601, 0.6595, 0.0124], ["N", 0.8311, 0.9957, 0.0146], ["N", 0.6851, 0.1759, 0.0106], ["N", 0.8482, 0.5102, 0.0152], ["N", 0.0037, 0.8431, 0.0108], ["N", 0.0064, 0.3369, 0.0161], ["Ga", 0.1681, 0.6665, 0.0522], ["Ga", 0.335, 0.9999, 0.052], ["Ga", 0.1684, 0.1672, 0.0535], ["Ga", 0.3314, 0.4986, 0.0516], ["Ga", 0.4997, 0.8329, 0.0513], ["Ga", 0.5002, 0.3323, 0.0521], ["Ga", 0.6628, 0.6659, 0.0531], ["Ga", 0.8327, 0.9996, 0.0531], ["Ga", 0.6698, 0.1678, 0.0516], ["Ga", 0.8352, 0.4988, 0.0542], ["Ga", 0.0037, 0.8379, 0.0528], ["Ga", 0.0006, 0.3335, 0.054], ["N", 0.0, 0.5, 0.0655], ["N", 0.1667, 0.8333, 0.0655], ["N", 0.0, 0.0, 0.0655], ["N", 0.1667, 0.3333, 0.0655], ["N", 0.3333, 0.6667, 0.0655], ["N", 0.3333, 0.1667, 0.0655], ["N", 0.5, 0.5, 0.0655], ["N", 0.6667, 0.8333, 0.0655], ["N", 0.5, 0.0, 0.0655], ["N", 0.6667, 0.3333, 0.0655], ["N", 0.8333, 0.6667, 0.0655], ["N", 0.8333, 0.1667, 0.0655], ["Ga", 0.0, 0.5, 0.1051], ["Ga", 0.1667, 0.8333, 0.1051], ["Ga", 0.0, 0.0, 0.1051], ["Ga", 0.1667, 0.3333, 0.1051], ["Ga", 0.3333, 0.6667, 0.1051], ["Ga", 0.3333, 0.1667, 0.1051], ["Ga", 0.5, 0.5, 0.1051], ["Ga", 0.6667, 0.8333, 0.1051], ["Ga", 0.5, 0.0, 0.1051], ["Ga", 0.6667, 0.3333, 0.1051], ["Ga", 0.8333, 0.6667, 0.1051], ["Ga", 0.8333, 0.1667, 0.1051], ["N", 0.1667, 0.6667, 0.118], ["N", 0.3333, 1.0, 0.118], ["N", 0.1667, 0.1667, 0.118], ["N", 0.3333, 0.5, 0.118], ["N", 0.5, 0.8333, 0.118], ["N", 0.5, 0.3333, 0.118], ["N", 0.6667, 0.6667, 0.118], ["N", 0.8333, 1.0, 0.118], ["N", 0.6667, 0.1667, 0.118], ["N", 0.8333, 0.5, 0.118], ["N", 0.0, 0.8333, 0.118], ["N", 1.0, 0.3333, 0.118], ["Ga", 0.1667, 0.6667, 0.1576], ["Ga", 0.3333, 1.0, 0.1576], ["Ga", 0.1667, 0.1667, 0.1576], ["Ga", 0.3333, 0.5, 0.1576], ["Ga", 0.5, 0.8333, 0.1576], ["Ga", 0.5, 0.3333, 0.1576], ["Ga", 0.6667, 0.6667, 0.1576], ["Ga", 0.8333, 1.0, 0.1576], ["Ga", 0.6667, 0.1667, 0.1576], ["Ga", 0.8333, 0.5, 0.1576], ["Ga", 0.0, 0.8333, 0.1576], ["Ga", 1.0, 0.3333, 0.1576], ["N", 0.0, 0.5, 0.1705], ["N", 0.1667, 0.8333, 0.1705], ["N", 0.0, 0.0, 0.1705], ["N", 0.1667, 0.3333, 0.1705], ["N", 0.3333, 0.6667, 0.1705], ["N", 0.3333, 0.1667, 0.1705], ["N", 0.5, 0.5, 0.1705], ["N", 0.6667, 0.8333, 0.1705], ["N", 0.5, 0.0, 0.1705], ["N", 0.6667, 0.3333, 0.1705], ["N", 0.8333, 0.6667, 0.1705], ["N", 0.8333, 0.1667, 0.1705], ["Ga", 0.0, 0.5, 0.2101], ["Ga", 0.1667, 0.8333, 0.2101], ["Ga", 0.0, 0.0, 0.2101], ["Ga", 0.1667, 0.3333, 0.2101], ["Ga", 0.3333, 0.6667, 0.2101], ["Ga", 0.3333, 0.1667, 0.2101], ["Ga", 0.5, 0.5, 0.2101], ["Ga", 0.6667, 0.8333, 0.2101], ["Ga", 0.5, 0.0, 0.2101], ["Ga", 0.6667, 0.3333, 0.2101], ["Ga", 0.8333, 0.6667, 0.2101], ["Ga", 0.8333, 0.1667, 0.2101], ["N", 0.1667, 0.6667, 0.2231], ["N", 0.3333, 1.0, 0.2231], ["N", 0.1667, 0.1667, 0.2231], ["N", 0.3333, 0.5, 0.2231], ["N", 0.5, 0.8333, 0.2231], ["N", 0.5, 0.3333, 0.2231], ["N", 0.6667, 0.6667, 0.2231], ["N", 0.8333, 1.0, 0.2231], ["N", 0.6667, 0.1667, 0.2231], ["N", 0.8333, 0.5, 0.2231], ["N", 0.0, 0.8333, 0.2231], ["N", 1.0, 0.3333, 0.2231], ["H", 0.3333, 1.0, 0.2437], ["H", 0.1667, 0.1667, 0.2437], ["H", 0.3333, 0.5, 0.2437], ["H", 0.5, 0.8333, 0.2437], ["H", 0.6667, 0.6667, 0.2437], ["H", 0.6667, 0.1667, 0.2437], ["H", 0.8333, 0.5, 0.2437], ["H", 0.0, 0.8333, 0.2437], ["H", 1.0, 0.3333, 0.2437], ["La", 0.7935, 0.2445, 0.7886], ["O", 0.2189, 0.4767, 0.7815], ["Zr", 0.4541, 0.3831, 0.8811], ["O", 0.7706, 0.7822, 0.6779], ["O", 0.0139, 0.8563, 0.9177], ["La", 0.209, 0.9472, 0.6261], ["O", 0.1511, 0.8009, 0.9627], ["O", 0.4655, 0.4557, 0.9622], ["O", 0.9634, 0.0443, 0.8433], ["O", 0.1665, 0.8198, 0.8001], ["La", 0.1072, 0.2639, 0.8642], ["O", 0.9905, 0.3679, 0.8474], ["O", 0.5691, 0.4304, 0.7307], ["O", 0.6836, 0.213, 0.9078], ["La", 0.6335, 0.3476, 0.6901], ["O", 0.5224, 0.692, 0.756], ["N", 0.0343, 0.992, 0.6079], ["O", 0.0057, 0.9743, 0.7799], ["Zr", 0.468, 0.2743, 0.8196], ["N", 0.2963, 0.3875, 0.6029], ["O", 0.8745, 0.4858, 0.7959], ["O", 0.6709, 0.3265, 0.6455], ["La", 0.5569, 0.6497, 0.9349], ["O", 0.3097, 0.138, 0.9629], ["La", 0.8453, 0.4013, 0.8778], ["O", 0.7101, 0.8442, 0.9621], ["La", 0.2418, 0.2378, 0.6923], ["La", 0.4625, 0.1889, 0.7518], ["La", 0.3574, 0.8481, 0.9382], ["La", 0.1484, 0.8844, 0.7558], ["O", 0.6099, 0.9626, 0.6619], ["La", 0.5266, 0.2851, 0.9405], ["O", 0.3601, 0.5023, 0.8918], ["La", 0.9585, 0.7243, 0.6963], ["N", 0.3853, 0.9407, 0.7541], ["Zr", 0.7453, 0.9425, 0.8329], ["La", 0.4986, 0.0878, 0.8756], ["N", 0.4209, 0.9213, 0.6096], ["La", 0.4329, 0.931, 0.8052], ["N", 0.9571, 0.6235, 0.8523], ["La", 0.1289, 0.9937, 0.8199], ["O", 0.328, 0.3178, 0.8426], ["O", 0.4022, 0.6938, 0.7028], ["La", 0.1352, 0.4374, 0.9351], ["O", 0.5416, 0.0315, 0.961], ["La", 0.0956, 0.7865, 0.884], ["N", 0.0086, 0.4719, 0.9635], ["La", 0.4443, 0.7551, 0.6302], ["La", 0.4914, 0.939, 0.7101], ["O", 0.8769, 0.5043, 0.6863], ["N", 0.6337, 0.8137, 0.6082], ["O", 0.0247, 0.5655, 0.9087], ["N", 0.7539, 0.5839, 0.6089], ["La", 0.4868, 0.3794, 0.6265], ["La", 0.9323, 0.6155, 0.947], ["La", 0.2558, 0.6071, 0.74], ["La", 0.8217, 0.7995, 0.6272], ["O", 0.473, 0.1339, 0.7043], ["O", 0.6087, 0.4857, 0.9098], ["La", 0.0785, 0.2042, 0.6266], ["La", 0.1322, 0.086, 0.932], ["O", 0.8652, 0.2014, 0.6075], ["O", 0.7189, 0.4255, 0.9658], ["N", 0.6419, 0.732, 0.8363], ["Zr", 0.7855, 0.976, 0.6791], ["O", 0.0889, 0.6814, 0.7318], ["O", 0.5636, 0.1785, 0.796], ["N", 0.5763, 0.4576, 0.797], ["La", 0.1549, 0.24, 0.766], ["O", 0.7448, 0.3047, 0.7455], ["N", 0.9768, 0.1556, 0.6764], ["O", 0.9244, 0.1803, 0.759], ["N", 0.0741, 0.664, 0.5991], ["O", 0.036, 0.2212, 0.9087], ["O", 0.7002, 0.9845, 0.7953], ["La", 0.7492, 0.5846, 0.8317], ["N", 0.5585, 0.8508, 0.9146], ["La", 0.0919, 0.5835, 0.8185], ["O", 0.0199, 0.77, 0.6517], ["La", 0.6362, 0.125, 0.6238], ["O", 0.1605, 0.367, 0.724], ["N", 0.6024, 0.9773, 0.8503], ["La", 0.5701, 0.6272, 0.7101], ["O", 0.3237, 0.8519, 0.8899], ["O", 0.3542, 0.051, 0.8367], ["O", 0.4728, 0.4277, 0.6776], ["La", 0.4569, 0.7409, 0.8701], ["La", 0.7585, 0.5233, 0.7598], ["O", 0.294, 0.1652, 0.7908], ["La", 0.7864, 0.9155, 0.7577], ["N", 0.3506, 0.2012, 0.9012], ["La", 0.4556, 0.592, 0.7992], ["N", 0.4886, 0.2104, 0.5984], ["O", 0.2231, 0.1224, 0.7332], ["O", 0.2549, 0.1585, 0.6494], ["N", 0.6044, 0.3559, 0.854], ["N", 0.7364, 0.0041, 0.7163], ["La", 0.7308, 0.0439, 0.9335], ["O", 0.341, 0.6492, 0.959], ["La", 0.9166, 0.2648, 0.7164], ["La", 0.9093, 0.5315, 0.6317], ["O", 0.8201, 0.7314, 0.7353], ["O", 0.3397, 0.6985, 0.8261], ["N", 0.0125, 0.1685, 0.9728]]}, "structure_after_r2scan": {"lattice_angstrom": [[9.567, 5.524, 0.0], [-9.567, 5.524, 0.0], [0.0, 0.0, 49.442]], "sites_fractional": [["Ga", 0.0078, 0.515, 0.5687], ["Ga", 0.1447, 0.8031, 0.5683], ["Ga", 0.0058, 0.9972, 0.5692], ["Ga", 0.1869, 0.3452, 0.567], ["Ga", 0.3304, 0.6694, 0.5579], ["Ga", 0.3477, 0.1737, 0.5686], ["Ga", 0.4787, 0.4952, 0.5665], ["Ga", 0.6615, 0.8319, 0.5704], ["Ga", 0.4755, 0.9841, 0.5716], ["Ga", 0.6402, 0.319, 0.5682], ["Ga", 0.813, 0.6459, 0.5714], ["Ga", 0.8404, 0.1722, 0.5691], ["N", 0.165, 0.6631, 0.5495], ["N", 0.3148, 0.9874, 0.5563], ["N", 0.172, 0.1675, 0.5554], ["N", 0.3314, 0.5071, 0.5497], ["N", 0.4996, 0.8363, 0.5544], ["N", 0.495, 0.3411, 0.5515], ["N", 0.6558, 0.6619, 0.556], ["N", 0.8353, 0.0006, 0.5565], ["N", 0.6589, 0.1566, 0.5577], ["N", 0.823, 0.4858, 0.5564], ["N", 0.9848, 0.819, 0.556], ["N", 0.0093, 0.3416, 0.5568], ["Ga", 0.165, 0.6666, 0.5119], ["Ga", 0.3303, 0.9979, 0.5162], ["Ga", 0.1677, 0.1661, 0.5158], ["Ga", 0.3336, 0.4992, 0.5119], ["Ga", 0.5033, 0.8369, 0.5146], ["Ga", 0.4997, 0.3344, 0.5136], ["Ga", 0.6657, 0.666, 0.5162], ["Ga", 0.8341, 0.0001, 0.5164], ["Ga", 0.6656, 0.165, 0.5166], ["Ga", 0.8314, 0.4984, 0.5163], ["Ga", 0.9972, 0.8311, 0.5162], ["Ga", 0.002, 0.3355, 0.5162], ["N", 0.0, 0.5, 0.502], ["N", 0.1667, 0.8333, 0.502], ["N", 0.0, 0.0, 0.502], ["N", 0.1667, 0.3333, 0.502], ["N", 0.3333, 0.6667, 0.502], ["N", 0.3333, 0.1667, 0.502], ["N", 0.5, 0.5, 0.502], ["N", 0.6667, 0.8333, 0.502], ["N", 0.5, 0.0, 0.502], ["N", 0.6667, 0.3333, 0.502], ["N", 0.8333, 0.6667, 0.502], ["N", 0.8333, 0.1667, 0.502], ["Ga", 0.0, 0.5, 0.4624], ["Ga", 0.1667, 0.8333, 0.4624], ["Ga", 0.0, 0.0, 0.4624], ["Ga", 0.1667, 0.3333, 0.4624], ["Ga", 0.3333, 0.6667, 0.4624], ["Ga", 0.3333, 0.1667, 0.4624], ["Ga", 0.5, 0.5, 0.4624], ["Ga", 0.6667, 0.8333, 0.4624], ["Ga", 0.5, 0.0, 0.4624], ["Ga", 0.6667, 0.3333, 0.4624], ["Ga", 0.8333, 0.6667, 0.4624], ["Ga", 0.8333, 0.1667, 0.4624], ["N", 0.1667, 0.6667, 0.4495], ["N", 0.3333, 1.0, 0.4495], ["N", 0.1667, 0.1667, 0.4495], ["N", 0.3333, 0.5, 0.4495], ["N", 0.5, 0.8333, 0.4495], ["N", 0.5, 0.3333, 0.4495], ["N", 0.6667, 0.6667, 0.4495], ["N", 0.8333, 1.0, 0.4495], ["N", 0.6667, 0.1667, 0.4495], ["N", 0.8333, 0.5, 0.4495], ["N", 0.0, 0.8333, 0.4495], ["N", 1.0, 0.3333, 0.4495], ["Ga", 0.1667, 0.6667, 0.4099], ["Ga", 0.3333, 1.0, 0.4099], ["Ga", 0.1667, 0.1667, 0.4099], ["Ga", 0.3333, 0.5, 0.4099], ["Ga", 0.5, 0.8333, 0.4099], ["Ga", 0.5, 0.3333, 0.4099], ["Ga", 0.6667, 0.6667, 0.4099], ["Ga", 0.8333, 1.0, 0.4099], ["Ga", 0.6667, 0.1667, 0.4099], ["Ga", 0.8333, 0.5, 0.4099], ["Ga", 0.0, 0.8333, 0.4099], ["Ga", 1.0, 0.3333, 0.4099], ["N", 0.0, 0.5, 0.3969], ["N", 0.1667, 0.8333, 0.3969], ["N", 0.0, 0.0, 0.3969], ["N", 0.1667, 0.3333, 0.3969], ["N", 0.3333, 0.6667, 0.3969], ["N", 0.3333, 0.1667, 0.3969], ["N", 0.5, 0.5, 0.3969], ["N", 0.6667, 0.8333, 0.3969], ["N", 0.5, 0.0, 0.3969], ["N", 0.6667, 0.3333, 0.3969], ["N", 0.8333, 0.6667, 0.3969], ["N", 0.8333, 0.1667, 0.3969], ["Ga", 0.0, 0.5, 0.3574], ["Ga", 0.1667, 0.8333, 0.3574], ["Ga", 0.0, 0.0, 0.3574], ["Ga", 0.1667, 0.3333, 0.3574], ["Ga", 0.3333, 0.6667, 0.3574], ["Ga", 0.3333, 0.1667, 0.3574], ["Ga", 0.5, 0.5, 0.3574], ["Ga", 0.6667, 0.8333, 0.3574], ["Ga", 0.5, 0.0, 0.3574], ["Ga", 0.6667, 0.3333, 0.3574], ["Ga", 0.8333, 0.6667, 0.3574], ["Ga", 0.8333, 0.1667, 0.3574], ["N", 0.1667, 0.6667, 0.3444], ["N", 0.3333, 1.0, 0.3444], ["N", 0.1667, 0.1667, 0.3444], ["N", 0.3333, 0.5, 0.3444], ["N", 0.5, 0.8333, 0.3444], ["N", 0.5, 0.3333, 0.3444], ["N", 0.6667, 0.6667, 0.3444], ["N", 0.8333, 1.0, 0.3444], ["N", 0.6667, 0.1667, 0.3444], ["N", 0.8333, 0.5, 0.3444], ["N", 0.0, 0.8333, 0.3444], ["N", 1.0, 0.3333, 0.3444], ["H", 0.3333, 1.0, 0.3238], ["H", 0.1667, 0.1667, 0.3238], ["H", 0.3333, 0.5, 0.3238], ["H", 0.5, 0.8333, 0.3238], ["H", 0.6667, 0.6667, 0.3238], ["H", 0.6667, 0.1667, 0.3238], ["H", 0.8333, 0.5, 0.3238], ["H", 0.0, 0.8333, 0.3238], ["H", 1.0, 0.3333, 0.3238], ["Ga", 0.0101, 0.5006, 0.0], ["Ga", 0.1693, 0.8335, 0.9992], ["Ga", 0.002, 0.0218, 0.9997], ["Ga", 0.1532, 0.3163, 0.9998], ["Ga", 0.3342, 0.6649, 0.9973], ["Ga", 0.3332, 0.1626, 0.9994], ["Ga", 0.4923, 0.4904, 0.9987], ["Ga", 0.6732, 0.8396, 0.9988], ["Ga", 0.5148, 0.0121, 0.9985], ["Ga", 0.6833, 0.3498, 0.9999], ["Ga", 0.8322, 0.6705, 0.0088], ["Ga", 0.8598, 0.1733, 0.9995], ["N", 0.1738, 0.6707, 0.013], ["N", 0.34, 0.9995, 0.0119], ["N", 0.1757, 0.1668, 0.0151], ["N", 0.3265, 0.4941, 0.0112], ["N", 0.5028, 0.8359, 0.0109], ["N", 0.5045, 0.3305, 0.0123], ["N", 0.6603, 0.664, 0.0124], ["N", 0.8312, 0.9986, 0.0149], ["N", 0.6846, 0.1785, 0.0108], ["N", 0.8469, 0.5108, 0.015], ["N", 0.0019, 0.8439, 0.0111], ["N", 0.0059, 0.3392, 0.0157], ["Ga", 0.1681, 0.6667, 0.052], ["Ga", 0.3349, 0.0004, 0.0517], ["Ga", 0.1684, 0.1676, 0.0533], ["Ga", 0.3308, 0.4989, 0.0513], ["Ga", 0.4995, 0.8335, 0.0512], ["Ga", 0.4998, 0.3324, 0.0518], ["Ga", 0.6626, 0.6663, 0.0529], ["Ga", 0.8327, 0.9999, 0.0532], ["Ga", 0.6699, 0.1682, 0.0514], ["Ga", 0.8352, 0.4989, 0.0539], ["Ga", 0.0035, 0.8381, 0.0526], ["Ga", 0.0006, 0.3338, 0.0536], ["N", 0.0, 0.5, 0.0655], ["N", 0.1667, 0.8333, 0.0655], ["N", 0.0, 0.0, 0.0655], ["N", 0.1667, 0.3333, 0.0655], ["N", 0.3333, 0.6667, 0.0655], ["N", 0.3333, 0.1667, 0.0655], ["N", 0.5, 0.5, 0.0655], ["N", 0.6667, 0.8333, 0.0655], ["N", 0.5, 0.0, 0.0655], ["N", 0.6667, 0.3333, 0.0655], ["N", 0.8333, 0.6667, 0.0655], ["N", 0.8333, 0.1667, 0.0655], ["Ga", 0.0, 0.5, 0.1051], ["Ga", 0.1667, 0.8333, 0.1051], ["Ga", 0.0, 0.0, 0.1051], ["Ga", 0.1667, 0.3333, 0.1051], ["Ga", 0.3333, 0.6667, 0.1051], ["Ga", 0.3333, 0.1667, 0.1051], ["Ga", 0.5, 0.5, 0.1051], ["Ga", 0.6667, 0.8333, 0.1051], ["Ga", 0.5, 0.0, 0.1051], ["Ga", 0.6667, 0.3333, 0.1051], ["Ga", 0.8333, 0.6667, 0.1051], ["Ga", 0.8333, 0.1667, 0.1051], ["N", 0.1667, 0.6667, 0.118], ["N", 0.3333, 1.0, 0.118], ["N", 0.1667, 0.1667, 0.118], ["N", 0.3333, 0.5, 0.118], ["N", 0.5, 0.8333, 0.118], ["N", 0.5, 0.3333, 0.118], ["N", 0.6667, 0.6667, 0.118], ["N", 0.8333, 1.0, 0.118], ["N", 0.6667, 0.1667, 0.118], ["N", 0.8333, 0.5, 0.118], ["N", 0.0, 0.8333, 0.118], ["N", 1.0, 0.3333, 0.118], ["Ga", 0.1667, 0.6667, 0.1576], ["Ga", 0.3333, 1.0, 0.1576], ["Ga", 0.1667, 0.1667, 0.1576], ["Ga", 0.3333, 0.5, 0.1576], ["Ga", 0.5, 0.8333, 0.1576], ["Ga", 0.5, 0.3333, 0.1576], ["Ga", 0.6667, 0.6667, 0.1576], ["Ga", 0.8333, 1.0, 0.1576], ["Ga", 0.6667, 0.1667, 0.1576], ["Ga", 0.8333, 0.5, 0.1576], ["Ga", 0.0, 0.8333, 0.1576], ["Ga", 1.0, 0.3333, 0.1576], ["N", 0.0, 0.5, 0.1705], ["N", 0.1667, 0.8333, 0.1705], ["N", 0.0, 0.0, 0.1705], ["N", 0.1667, 0.3333, 0.1705], ["N", 0.3333, 0.6667, 0.1705], ["N", 0.3333, 0.1667, 0.1705], ["N", 0.5, 0.5, 0.1705], ["N", 0.6667, 0.8333, 0.1705], ["N", 0.5, 0.0, 0.1705], ["N", 0.6667, 0.3333, 0.1705], ["N", 0.8333, 0.6667, 0.1705], ["N", 0.8333, 0.1667, 0.1705], ["Ga", 0.0, 0.5, 0.2101], ["Ga", 0.1667, 0.8333, 0.2101], ["Ga", 0.0, 0.0, 0.2101], ["Ga", 0.1667, 0.3333, 0.2101], ["Ga", 0.3333, 0.6667, 0.2101], ["Ga", 0.3333, 0.1667, 0.2101], ["Ga", 0.5, 0.5, 0.2101], ["Ga", 0.6667, 0.8333, 0.2101], ["Ga", 0.5, 0.0, 0.2101], ["Ga", 0.6667, 0.3333, 0.2101], ["Ga", 0.8333, 0.6667, 0.2101], ["Ga", 0.8333, 0.1667, 0.2101], ["N", 0.1667, 0.6667, 0.2231], ["N", 0.3333, 1.0, 0.2231], ["N", 0.1667, 0.1667, 0.2231], ["N", 0.3333, 0.5, 0.2231], ["N", 0.5, 0.8333, 0.2231], ["N", 0.5, 0.3333, 0.2231], ["N", 0.6667, 0.6667, 0.2231], ["N", 0.8333, 1.0, 0.2231], ["N", 0.6667, 0.1667, 0.2231], ["N", 0.8333, 0.5, 0.2231], ["N", 0.0, 0.8333, 0.2231], ["N", 1.0, 0.3333, 0.2231], ["H", 0.3333, 1.0, 0.2437], ["H", 0.1667, 0.1667, 0.2437], ["H", 0.3333, 0.5, 0.2437], ["H", 0.5, 0.8333, 0.2437], ["H", 0.6667, 0.6667, 0.2437], ["H", 0.6667, 0.1667, 0.2437], ["H", 0.8333, 0.5, 0.2437], ["H", 0.0, 0.8333, 0.2437], ["H", 1.0, 0.3333, 0.2437], ["La", 0.7906, 0.2769, 0.787], ["O", 0.2313, 0.5141, 0.7777], ["Zr", 0.437, 0.4011, 0.8806], ["O", 0.7755, 0.8094, 0.6778], ["O", 0.0028, 0.8729, 0.9186], ["La", 0.2211, 0.972, 0.6263], ["O", 0.1466, 0.8063, 0.9626], ["O", 0.4688, 0.4732, 0.9622], ["O", 0.9585, 0.0732, 0.8435], ["O", 0.1576, 0.853, 0.8001], ["La", 0.0978, 0.2924, 0.8634], ["O", 0.974, 0.3854, 0.843], ["O", 0.5617, 0.462, 0.7292], ["O", 0.6718, 0.2331, 0.9074], ["La", 0.634, 0.372, 0.6906], ["O", 0.5418, 0.7344, 0.7526], ["N", 0.0411, 0.0046, 0.6075], ["O", 0.0056, 0.0142, 0.7799], ["Zr", 0.4647, 0.3088, 0.8185], ["N", 0.3157, 0.4005, 0.5991], ["O", 0.878, 0.5187, 0.7927], ["O", 0.6735, 0.3416, 0.6462], ["La", 0.5546, 0.6725, 0.9353], ["O", 0.3064, 0.1474, 0.9623], ["La", 0.8337, 0.416, 0.8753], ["O", 0.7076, 0.858, 0.9623], ["La", 0.2414, 0.2651, 0.6908], ["La", 0.4562, 0.2141, 0.7505], ["La", 0.3568, 0.8672, 0.9378], ["La", 0.1366, 0.9116, 0.7557], ["O", 0.6169, 0.9862, 0.661], ["La", 0.5203, 0.3065, 0.9395], ["O", 0.334, 0.5146, 0.8887], ["La", 0.9631, 0.7393, 0.6962], ["N", 0.3834, 0.9724, 0.7538], ["Zr", 0.743, 0.979, 0.8322], ["La", 0.4846, 0.1095, 0.8753], ["N", 0.425, 0.9323, 0.6095], ["La", 0.4284, 0.9649, 0.8042], ["N", 0.9465, 0.6412, 0.8526], ["La", 0.1316, 0.0365, 0.8198], ["O", 0.3068, 0.3231, 0.8418], ["O", 0.4041, 0.7248, 0.6995], ["La", 0.1347, 0.4586, 0.9319], ["O", 0.5408, 0.0452, 0.961], ["La", 0.0835, 0.7991, 0.8849], ["N", 0.0078, 0.4796, 0.9628], ["La", 0.4518, 0.7729, 0.6317], ["La", 0.498, 0.9686, 0.7109], ["O", 0.8825, 0.5145, 0.6871], ["N", 0.6361, 0.8167, 0.6084], ["O", 0.0161, 0.5763, 0.9078], ["N", 0.7646, 0.5979, 0.6094], ["La", 0.4969, 0.3973, 0.6263], ["La", 0.9273, 0.6208, 0.9472], ["La", 0.254, 0.6354, 0.7368], ["La", 0.8281, 0.8138, 0.6277], ["O", 0.4701, 0.1559, 0.7024], ["O", 0.5904, 0.5065, 0.909], ["La", 0.0843, 0.2206, 0.6249], ["La", 0.1224, 0.1012, 0.932], ["O", 0.8663, 0.2074, 0.6067], ["O", 0.7153, 0.4333, 0.9661], ["N", 0.6378, 0.7701, 0.8363], ["Zr", 0.7951, 0.0066, 0.6781], ["O", 0.1051, 0.721, 0.7291], ["O", 0.563, 0.219, 0.7946], ["N", 0.5735, 0.5014, 0.7983], ["La", 0.1551, 0.2743, 0.7641], ["O", 0.7363, 0.3349, 0.7431], ["N", 0.9856, 0.1838, 0.673], ["O", 0.9254, 0.22, 0.7579], ["N", 0.0777, 0.6622, 0.5989], ["O", 0.0187, 0.2385, 0.9082], ["O", 0.6933, 0.0106, 0.794], ["La", 0.74, 0.6206, 0.8338], ["N", 0.554, 0.8707, 0.9139], ["La", 0.0848, 0.615, 0.8177], ["O", 0.033, 0.7884, 0.6516], ["La", 0.6402, 0.1434, 0.6235], ["O", 0.1604, 0.3981, 0.7211], ["N", 0.5996, 0.0116, 0.8499], ["La", 0.5687, 0.6566, 0.707], ["O", 0.316, 0.8728, 0.8892], ["O", 0.357, 0.0854, 0.835], ["O", 0.4782, 0.4587, 0.6752], ["La", 0.4544, 0.7692, 0.8687], ["La", 0.7437, 0.5535, 0.7606], ["O", 0.2957, 0.2005, 0.7888], ["La", 0.7918, 0.9515, 0.7565], ["N", 0.3382, 0.2203, 0.901], ["La", 0.4618, 0.6423, 0.7963], ["N", 0.4904, 0.2197, 0.5985], ["O", 0.2165, 0.1492, 0.7315], ["O", 0.2603, 0.1819, 0.6482], ["N", 0.5931, 0.3858, 0.8538], ["N", 0.7451, 0.0407, 0.7148], ["La", 0.7305, 0.0681, 0.9312], ["O", 0.3427, 0.6655, 0.9588], ["La", 0.9154, 0.3021, 0.7145], ["La", 0.9182, 0.544, 0.6323], ["O", 0.8521, 0.7715, 0.7373], ["O", 0.3345, 0.7307, 0.8246], ["N", 0.0083, 0.1684, 0.9727]]}, "definitions": "The barrier for holes is the channel's valence edge less the insulator's, and that for electrons is the insulator's conduction edge less the channel's. By our own rule, the glass's valence edge passes over one filled level for every 20 anions, which in oxides usually puts it 0.2 to 0.7 eV under the highest, and with nitrogen can put it further. Its conduction edge passes over up to as many empty levels that are spread over fewer than ten atoms.", "run_times": ["r²SCAN and HSE06 on the channel's crystal (4 atoms): 11 s on 16 vCPUs (Intel Xeon).", "melt, quench and vibrations of the glass with PET-MAD, 6 runs (94 atoms): 855 to 1,667 s each on 4 vCPUs (AMD EPYC, Intel Xeon).", "r²SCAN relaxation of the glass in the DFT code, 6 runs (94 atoms): 215 to 1,135 s each on 16 vCPUs (AMD EPYC, Intel Xeon).", "levels of the glass in the DFT code, once with HSE06 and twice with dielectric-dependent PBE0, 6 runs (94 atoms): 375 to 855 s each on 16 vCPUs (AMD EPYC, Intel Xeon).", "melt and quench of the insulator on the channel with PET-MAD, 10 runs (272 atoms): 730 to 1,645 s each on 16 vCPUs (AMD EPYC, Intel Xeon).", "r²SCAN relaxation of the stack in the DFT code, 10 runs (362 atoms): 528 to 1,368 s each on 16 vCPUs (AMD EPYC)."]}